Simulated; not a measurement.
{"formula": "Ce3GaS6", "space_group": "Cmc2_1", "property": "orbital make-up of the electronic states", "method": {"name": "r²SCAN, with Löwdin's projections of the states", "program": "our DFT code", "known_error": "In our tests on 61 crystals, our DFT code and VASP agreed within 0.05 eV on a centre and 1 point on a share nine times in ten, but another choice of orbitals often changes a share by 10 to 60% of itself, and typically moves a centre by 0.1 eV, or by 0.3 for an early metal's d and 0.7 for a metal's p."}, "notes": ["Our DFT code projects the states on free atoms' orbitals, made orthogonal by Löwdin's method, and our own script averages over energy, so counts and shares are approximate.", "A shell's centre is the mean energy of the middle 80% of its filled states, over all its element's atoms, and its marks are the means around their 10% and 90% points. Its count includes its share of the bonds, so a formally empty shell has one too.", "Energies are from the valence-band top, and states are counted down to −12 eV, or −17 for Ce 5d, Ga 4s, Ga 4p and S 3p. A shell may have gaps between its marks, so its centre is a mean and needn't be a level. Weight in a distant band can pull a mark far out, and the centre too.", "The shares of the highest filled and the lowest empty state are means over any states that are degenerate with them. Those within 0.3 eV can differ, since a flatter band nearby can outweigh that state.", "The rest of the states lies in shells that aren't named, such as most elements' outer s, or in no orbital, as between the atoms. Most metals' empty p shells aren't projected on, so their neighbours' counts and shares take in part of that weight.", "The d shell of Ce is wide enough to take in part of the neighbours' states, so its weight in the filled states can be too high.", "These states are calculated without spin–orbit coupling, which would split Ce 4f.", "The remaining notes are on the crystal's structure and ground state.", "r²SCAN leaves the 4f electron of trivalent Ce at the Fermi level, which can make an insulator a metal. A partly filled 4f shell has several states in r²SCAN, and a calculation can end in one that is up to 0.1 eV per atom above the lowest.", "Beside the open 4f shell of trivalent Ce, Eu or Yb, the gap in r²SCAN usually opens at the 4f levels, and was 4 to 8 times too narrow in our tests on five oxides.", "r²SCAN can choose the wrong magnetic order, or give one to a crystal that really has none."], "caution": "The crystal's structure or ground state is in some doubt; see the notes after the results.", "structure": {"cell": {"a": 11.073, "b": 13.827, "c": 6.675}, "sites": [["Ce", "4a", 0, 0.1037, 0], ["Ce", "8b", 0.1859, 0.3985, 0.0684], ["Ga", "4a", 0, 0.3037, 0.6151], ["S", "4a", 0, 0.2844, 0.2765], ["S", "4a", 0, 0.4582, 0.7471], ["S", "8b", 0.1607, 0.0221, 0.2857], ["S", "8b", 0.1613, 0.2376, 0.779]], "relaxed_in": "r²SCAN", "starting_structure": "a calculated one from the Alexandria database"}, "values": {"filled_shells": {"Ce 5d": {"electrons_per_atom": 1.7, "centre_eV": null, "lower_mark_eV": null, "upper_mark_eV": -2.4}, "Ce 4f": {"electrons_per_atom": 1.2, "centre_eV": -0.38, "lower_mark_eV": -2.6, "upper_mark_eV": 0.0}, "Ga 4s": {"electrons_per_atom": 0.9, "centre_eV": -8.83, "lower_mark_eV": -14.0, "upper_mark_eV": -6.4}, "Ga 4p": {"electrons_per_atom": 1.6, "centre_eV": null, "lower_mark_eV": null, "upper_mark_eV": -3.4}, "S 3p": {"electrons_per_atom": 4.6, "centre_eV": -3.27, "lower_mark_eV": -5.0, "upper_mark_eV": -2.1}}, "shares_within_0.3_eV_of_the_valence_band_top_percent": {"Ce 4f": 98, "S 3p": 1, "Ce 5d": 1}, "shares_within_0.3_eV_of_the_conduction_band_bottom_percent": {"Ce 4f": 91, "Ce 5d": 5, "S 3p": 1, "Ga 4s": 1, "the rest": 1}, "shares_of_the_highest_filled_state_percent": {"Ce 4f": 96, "S 3p": 3, "Ce 5d": 1, "the rest": 1}, "shares_of_the_lowest_empty_state_percent": {"Ce 4f": 65, "Ce 5d": 28, "Ga 4s": 2, "S 3p": 2, "Ga 4p": 1, "the rest": 3}, "other_spins_edge_below_the_valence_band_top_eV": 1.54, "other_spins_edge_above_the_conduction_band_bottom_eV": 0.35, "top_and_bottom_have_opposite_spins": false}, "ground_state": {"method": "r²SCAN", "program": "our DFT code", "energy_above_hull_meV_per_atom": 0, "magnetic_order": "ferromagnetic", "kind_of_order_is_decided_in_this_method": false}, "notes_on_the_results": {"notes": ["Part of Ce 5d lies far down, among the s bands, which pull its lower mark down to −12.5 eV, and can pull its centre too, which comes out at −4.50 eV, so neither is given as a value.", "Part of Ga 4p lies far down, among the s bands, which pull its lower mark down to −13.1 eV, and can pull its centre too, which comes out at −7.14 eV, so neither is given as a value.", "The remaining notes are on the crystal's structure and ground state.", "The magnetic order is undecided, since the lowest states are too close to rank with confidence."]}, "run_times": {"this_property": ["Our DFT code, r²SCAN single point with density of states (20 atoms, 80 k-points, 441-point k-mesh for the density of states, spin-polarised): 16 min on 16 vCPUs (Intel Xeon)."]}}